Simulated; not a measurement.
{"material": "amorphous SiO₂/largely crystalline HfO₂ with an oxide layer of Ca, at 3.6×10¹⁴ cations/cm²", "family": "thinner and thicker dipole layers between amorphous silica and largely crystalline hafnia", "design": {"dopant": "Ca", "codopant": null, "share": 50, "cations": 4}, "added_cations_1e14_per_cm2": {"Ca": 3.63}, "method": "Learned potentials made this structure. NEP89 quenched the two films, and PET-MAD relaxed them, and then, with every mass set to 25 u, melted the middle of the stack at 5000 K, held it at 3200 K for 4.5 ps, cooled it to 1400 K in 9 ps and then to 100 K, and relaxed it. r²SCAN at 500 eV (PAW, Γ point, dipole correction) then relaxed it for up to 12 steps, towards 0.12 eV/Å. Atoms tagged 0 stayed where the potentials put them, and those tagged 2 moved as one body. The undoped stacks' and crystalline oxides' values were calculated beforehand in the DFT code, with the same PAW files. A threshold shift is the vacuum step of a blank, which is the same stack with a layer of HfO₂, less this stack's. The blank's layer has as many cations as this one. What HSE06 adds to the blank is taken from a blank with eight. No cell was tested for whether bonds still join the silica to the hafnia.", "check_against_measurements": "At this dose the method failed its check. With La, Al and Y, mean shifts from the blank were 0.165 V off, where predicting no shift gives 0.166, though the three came out in the measured order. From the stack with no layer, which wasn't the check's zero, they were 0.05 V off. The measured values were interpolated or scaled from other doses, and the other elements and quantities are unchecked at this one. No measured shift was compared for Ca.", "limits": "There is no silicon channel, gate metal or fixed charge, and the layer was put at the interface by hand. The potentials have no explicit long-range electrostatics. PET-MAD's energies favour large dipoles more than r²SCAN's do, so it probably exaggerates differences between layers. The slab's free faces can set its gap. The melt's height is fixed by an assumed volume for each oxide, which the added thickness mostly repeats.", "note": "This is one small glass. Its step scatters from glass to glass by 0.6 to 1.2 V, depending on the layer, so only the mean of many is a prediction. A state's shares are as the DFT code divides it among the atoms, and another division would give other shares.", "zero_of_the_shifts": "The blank only adds HfO₂ to HfO₂, which should shift nothing, yet its vacuum step lies 0.21 ± 0.05 V from that of the stack with no layer, for an unknown cause. So the zero of these shifts is unsure by about that much, and those from the blank were mostly more negative than the measured ones.", "threshold_shift_of_all_cells_V": {"mean": -0.455, "standard_error": 0.08, "cells": 128, "mean_from_the_stack_with_no_layer": -0.241}, "r2SCAN": {"vacuum_step_hafnia_less_silica_eV": -1.017, "slab_gap_eV": 4.05, "highest_filled_state_shares": {"Si": 0.01, "O": 0.92, "Hf": 0.05, "Ca": 0.02}, "lowest_empty_state_shares": {"Si": 0.0, "O": 0.4, "Hf": 0.6, "Ca": 0.0}, "threshold_shift_V": -0.584, "largest_force_left_eV_per_angstrom": 0.113, "dopants": {"Ca": {"effective_coordination_number": 4.21, "oxygen_bond_angstrom": 2.307, "share_of_its_oxygens_on_Si": 0.86, "share_of_its_oxygens_on_Hf": 0.36}}, "Si_O_Si_bridges": 42, "oxygens_on_one_Si": 12, "O_O_bonds": 0}, "structure_from_the_learned_potentials": {"cell_angstrom": [10.5, 10.5, 28.0], "elements": "Si Si O O Si O O Si O Si Si Si O O O O Si Si O O O O Si O O O O O Si O Si O O O O O Si O Si O Si O O O O O O O O O Si O Si Si Si Si O Si O O O O O Si Si O O O O O O Si O O O O O O Hf O O O O O Hf O O Hf O Hf O O Hf O O O Hf Hf O Hf Hf O O Hf O O O O Hf Hf O Hf Hf Hf O O O O Hf O O O O O O O Hf O Hf Hf O O Hf O O O O Hf Hf Hf O Hf O O O O Ca O Ca Ca O Ca", "tags": "10011110111001011101001010100101101010011100011111101000111000010011101011221221211222222111112112122221121222212121111222111111212221212121112211111111", "positions_angstrom": [[7.773, 2.756, 14.944], [10.06, 7.42, 6.532], [2.42, 7.739, 7.67], [3.382, 8.222, 10.086], [0.256, 2.825, 15.06], [0.605, 3.53, 9.597], [6.583, 5.031, 10.663], [6.4, 3.985, 7.078], [5.205, 9.874, 10.461], [0.221, 8.884, 14.512], [8.273, 8.227, 12.868], [7.18, 6.887, 6.226], [9.618, 8.591, 7.584], [6.732, 8.403, 12.925], [2.889, 2.609, 8.594], [0.526, 9.672, 10.191], [10.333, 3.356, 11.024], [7.909, 4.603, 9.818], [6.654, 5.325, 6.136], [0.035, 4.823, 11.81], [2.307, 5.9, 5.874], [6.117, 7.909, 5.495], [5.204, 4.565, 11.41], [0.992, 3.598, 7.068], [4.141, 4.199, 10.243], [8.722, 7.001, 5.666], [8.985, 9.125, 11.715], [6.251, 1.048, 8.642], [8.091, 9.01, 7.948], [8.725, 3.386, 10.561], [3.432, 8.661, 8.52], [2.674, 0.244, 10.859], [0.474, 2.179, 11.857], [0.709, 1.144, 8.516], [8.587, 6.607, 12.518], [4.889, 4.062, 7.648], [9.719, 6.158, 11.415], [2.571, 5.163, 8.349], [4.986, 8.916, 6.12], [0.384, 7.361, 11.486], [1.63, 0.148, 9.512], [0.722, 9.551, 13.004], [0.806, 8.001, 5.628], [0.138, 6.085, 7.293], [6.625, 2.439, 6.497], [7.889, 2.206, 16.54], [6.848, 1.075, 11.305], [6.978, 4.153, 15.121], [5.647, 3.254, 12.261], [8.94, 5.897, 10.0], [3.794, 9.466, 11.118], [2.778, 10.134, 8.513], [0.072, 9.0, 11.572], [1.266, 2.675, 8.403], [3.678, 4.028, 8.714], [6.469, 0.862, 7.017], [4.609, 5.648, 12.442], [6.004, 1.708, 12.595], [6.98, 1.705, 13.961], [7.447, 4.266, 8.277], [7.717, 10.283, 6.961], [4.834, 8.659, 7.726], [3.55, 8.438, 5.433], [6.545, 0.148, 9.988], [1.484, 5.181, 7.123], [7.299, 7.582, 7.711], [9.178, 8.449, 14.219], [7.675, 9.576, 9.438], [9.287, 2.899, 14.371], [5.354, 0.035, 6.092], [3.602, 8.867, 12.587], [2.321, 7.546, 6.055], [5.028, 7.879, 18.527], [5.379, 2.536, 16.957], [3.624, 4.329, 22.516], [6.069, 7.823, 22.563], [7.786, 0.918, 18.9], [6.389, 6.072, 20.751], [7.506, 0.824, 21.031], [5.016, 4.294, 18.754], [3.668, 6.068, 20.555], [1.112, 1.451, 14.883], [2.503, 7.815, 18.83], [8.922, 9.571, 20.554], [7.506, 4.323, 21.037], [8.876, 7.824, 22.512], [3.623, 0.824, 22.506], [2.257, 7.821, 21.033], [6.064, 0.819, 22.556], [1.303, 4.433, 17.148], [5.038, 0.803, 18.827], [10.276, 4.297, 18.62], [9.028, 9.561, 18.46], [7.771, 6.115, 17.03], [8.87, 0.826, 22.508], [7.685, 9.582, 16.992], [1.372, 7.752, 16.975], [10.17, 6.071, 22.14], [10.328, 8.05, 18.324], [2.257, 4.323, 21.037], [4.922, 9.569, 22.135], [6.388, 2.574, 20.749], [1.142, 9.572, 20.753], [6.42, 4.37, 17.201], [2.502, 2.558, 17.005], [6.068, 4.318, 22.567], [10.282, 0.719, 18.282], [8.916, 2.577, 20.555], [4.92, 6.07, 22.143], [2.254, 0.823, 21.036], [3.667, 2.579, 20.556], [9.212, 6.162, 18.388], [7.509, 7.821, 21.037], [3.899, 2.577, 18.463], [1.138, 6.071, 20.746], [10.457, 2.697, 16.715], [5.265, 5.928, 16.924], [7.845, 7.829, 18.944], [9.169, 2.58, 18.379], [8.874, 4.329, 22.513], [3.67, 9.569, 20.55], [1.137, 2.572, 20.746], [2.488, 0.79, 18.854], [5.158, 9.84, 16.721], [2.51, 4.37, 18.878], [0.195, 9.631, 15.959], [1.354, 0.814, 16.979], [1.325, 7.71, 14.779], [10.169, 9.571, 22.142], [3.914, 6.067, 18.444], [0.819, 7.819, 22.563], [0.813, 0.823, 22.564], [4.919, 2.572, 22.142], [0.091, 6.094, 16.894], [0.817, 4.319, 22.563], [7.751, 4.114, 18.762], [3.626, 7.822, 22.505], [3.859, 9.594, 18.412], [10.168, 2.572, 22.14], [6.451, 7.784, 17.055], [2.489, 9.595, 16.898], [6.398, 0.788, 17.353], [6.393, 9.57, 20.743], [8.916, 6.074, 20.554], [2.599, 6.085, 16.879], [1.139, 4.157, 15.049], [6.42, 6.099, 13.838], [4.672, 0.909, 12.99], [2.612, 6.831, 12.921], [5.218, 9.474, 14.191], [5.915, 7.677, 15.23], [2.183, 1.189, 12.895]]}, "structure_after_r2SCAN": {"cell_angstrom": [10.5, 10.5, 28.0], "elements": "Si Si O O Si O O Si O Si Si Si O O O O Si Si O O O O Si O O O O O Si O Si O O O O O Si O Si O Si O O O O O O O O O Si O Si Si Si Si O Si O O O O O Si Si O O O O O O Si O O O O O O Hf O O O O O Hf O O Hf O Hf O O Hf O O O Hf Hf O Hf Hf O O Hf O O O O Hf Hf O Hf Hf Hf O O O O Hf O O O O O O O Hf O Hf Hf O O Hf O O O O Hf Hf Hf O Hf O O O O Ca O Ca Ca O Ca", "tags": "10011110111001011101001010100101101010011100011111101000111000010011101011221221211222222111112112122221121222212121111222111111212221212121112211111111", "positions_angstrom": [[7.75, 2.676, 14.719], [10.06, 7.42, 6.532], [2.42, 7.739, 7.67], [3.354, 8.195, 10.07], [0.211, 2.719, 14.754], [0.591, 3.541, 9.576], [6.585, 5.036, 10.662], [6.4, 3.985, 7.078], [5.142, 9.868, 10.399], [0.109, 8.904, 14.329], [8.207, 8.239, 12.674], [7.18, 6.887, 6.226], [9.618, 8.591, 7.584], [6.668, 8.418, 12.643], [2.889, 2.609, 8.594], [0.519, 9.596, 10.06], [10.314, 3.354, 10.998], [7.905, 4.601, 9.808], [6.654, 5.325, 6.136], [0.012, 4.812, 11.782], [2.307, 5.9, 5.874], [6.117, 7.909, 5.495], [5.199, 4.546, 11.378], [0.992, 3.598, 7.068], [4.124, 4.186, 10.235], [8.722, 7.001, 5.666], [8.972, 9.074, 11.521], [6.251, 1.048, 8.642], [8.091, 9.01, 7.948], [8.706, 3.376, 10.547], [3.432, 8.661, 8.52], [2.618, 0.209, 10.834], [0.472, 2.18, 11.812], [0.709, 1.144, 8.516], [8.569, 6.61, 12.422], [4.889, 4.062, 7.648], [9.722, 6.148, 11.353], [2.571, 5.163, 8.349], [4.986, 8.916, 6.12], [0.393, 7.331, 11.402], [1.608, 0.126, 9.478], [0.649, 9.575, 12.862], [0.806, 8.001, 5.628], [0.138, 6.085, 7.293], [6.625, 2.439, 6.497], [7.877, 2.156, 16.298], [6.844, 1.023, 11.254], [6.968, 4.076, 14.848], [5.636, 3.208, 12.183], [8.949, 5.879, 9.939], [3.752, 9.448, 11.093], [2.778, 10.134, 8.513], [0.059, 8.964, 11.449], [1.266, 2.675, 8.403], [3.678, 4.028, 8.714], [6.469, 0.862, 7.017], [4.59, 5.609, 12.408], [5.955, 1.654, 12.49], [6.901, 1.576, 13.857], [7.447, 4.266, 8.277], [7.717, 10.283, 6.961], [4.834, 8.659, 7.726], [3.55, 8.438, 5.433], [6.508, 0.105, 9.955], [1.484, 5.181, 7.123], [7.299, 7.582, 7.711], [9.056, 8.517, 14.043], [7.635, 9.545, 9.419], [9.233, 2.794, 14.083], [5.354, 0.035, 6.092], [3.546, 8.831, 12.549], [2.321, 7.546, 6.055], [4.974, 7.81, 18.22], [5.348, 2.477, 16.644], [3.579, 4.258, 22.177], [6.024, 7.753, 22.225], [7.739, 0.836, 18.576], [6.344, 6.001, 20.413], [7.461, 0.753, 20.693], [4.98, 4.234, 18.44], [3.623, 5.998, 20.217], [1.041, 1.326, 14.638], [2.46, 7.736, 18.504], [8.878, 9.5, 20.216], [7.462, 4.252, 20.699], [8.832, 7.753, 22.174], [3.578, 0.754, 22.168], [2.212, 7.75, 20.695], [6.019, 0.748, 22.218], [1.259, 4.36, 16.82], [4.996, 0.732, 18.505], [10.252, 4.221, 18.307], [9.011, 9.502, 18.115], [7.732, 6.044, 16.694], [8.826, 0.755, 22.169], [7.641, 9.528, 16.677], [1.306, 7.669, 16.708], [10.126, 6.001, 21.802], [10.276, 7.949, 18.051], [2.213, 4.252, 20.699], [4.877, 9.499, 21.796], [6.343, 2.503, 20.411], [1.098, 9.502, 20.415], [6.378, 4.318, 16.91], [2.467, 2.486, 16.684], [6.023, 4.248, 22.228], [10.245, 0.681, 18.034], [8.871, 2.506, 20.217], [4.875, 5.999, 21.804], [2.209, 0.753, 20.697], [3.622, 2.509, 20.218], [9.158, 6.07, 18.068], [7.464, 7.75, 20.698], [3.865, 2.513, 18.131], [1.094, 6.0, 20.408], [10.414, 2.634, 16.408], [5.222, 5.867, 16.601], [7.798, 7.766, 18.598], [9.137, 2.513, 18.08], [8.83, 4.258, 22.174], [3.626, 9.498, 20.212], [1.092, 2.501, 20.407], [2.454, 0.724, 18.524], [5.115, 9.765, 16.418], [2.475, 4.304, 18.534], [0.059, 9.601, 15.806], [1.299, 0.741, 16.712], [1.187, 7.699, 14.554], [10.125, 9.5, 21.804], [3.864, 5.998, 18.108], [0.774, 7.749, 22.224], [0.768, 0.753, 22.226], [4.874, 2.501, 21.804], [0.041, 6.009, 16.579], [0.773, 4.249, 22.225], [7.725, 4.085, 18.45], [3.582, 7.752, 22.167], [3.816, 9.524, 18.082], [10.124, 2.502, 21.802], [6.427, 7.726, 16.79], [2.435, 9.519, 16.575], [6.356, 0.723, 17.044], [6.348, 9.5, 20.405], [8.872, 6.003, 20.216], [2.551, 6.018, 16.532], [1.116, 4.036, 14.714], [6.488, 6.041, 13.644], [4.602, 0.877, 12.83], [2.592, 6.776, 12.829], [5.204, 9.431, 14.023], [5.951, 7.629, 14.955], [2.246, 1.258, 12.784]]}, "run_times": ["melt and quench of 2 cells with the learned potential PET-MAD, 64 runs (152 atoms): 1,801 to 5,402 s each on 4 vCPUs (AMD EPYC, Intel Xeon).", "r²SCAN relaxation, 128 runs (152 atoms): 85 to 883 s each on 16 vCPUs (AMD EPYC, Intel Xeon).", "HSE06 single point, 4 runs (152 atoms): 352 to 643 s each on 16 vCPUs (AMD EPYC, Intel Xeon)."]}